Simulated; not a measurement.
{"formula": "RbInBr2", "space_group": "Pmmn", "property": "refractive index and optical absorption", "method": {"name": "r²SCAN+rVV10 by independent particles, moved to HSE06's gap, without excitons, local fields, phonons or spin–orbit coupling", "program": "dft", "known_error": "In our tests on 54 crystals with direct gaps over 1.2 eV, it missed the refractive index measured below the gap by 3% on average, while Abbe numbers were about a quarter too high, and absorption near the edge was often only half the measured."}, "notes": ["The onsets share the error of HSE06's gap. In our tests on 31 oxides and halides of Zn, Cd, Ga, In, Ge, Sn or Sb, HSE06's gap was nearly always narrower than the measured one, by 0.55 eV on average.", "Coordinates of k are in the reciprocal axes of the conventional cell.", "The remaining notes are on the crystal's structure and ground state.", "The gap of a halide in r²SCAN+rVV10 is typically 25 to 35% too narrow, by our tests."], "structure": {"origin_choice": 2, "cell": {"a": 4.744, "b": 6.702, "c": 9.49}, "sites": [["Rb", "2a", 0.25, 0.25, 0.1316], ["In", "2a", 0.25, 0.25, 0.6256], ["Br", "2b", 0.25, 0.75, 0.1277], ["Br", "2b", 0.25, 0.75, 0.613]], "relaxed_in": "r²SCAN+rVV10", "starting_structure": "a calculated one from the Alexandria database"}, "values": {"refractive_index_at_long_wavelengths": 1.96, "electronic_permittivity": 3.84, "refractive_index_at_589_nm": 2.06, "refractive_index_at_589_nm_by_polarisation": {"along a": 2.02, "along b": 2.16, "along c": 2.01}, "birefringence_at_long_wavelengths": 0.084, "birefringence_at_589_nm": 0.145, "abbe_number": 11, "onset_of_direct_absorption_at_1_per_μm_eV": 3.35, "onset_above_band_gap_eV": 0.09, "onset_of_direct_absorption_at_10_per_μm_eV": 3.48, "direct_absorption_at_589_nm_per_μm": 0, "efficiency_of_an_ideal_solar_cell_0.5_μm_thick_by_direct_absorption_percent": 1.9}, "ground_state": {"method": "r²SCAN+rVV10", "program": "dft", "energy_above_hull_meV_per_atom": 57, "magnetic_order": "none"}, "notes_on_the_results": {"notes": ["Every transition is moved up by 0.49 eV, which makes the least direct gap 3.34 eV, as in HSE06. The band gap in HSE06 is 3.26 eV, and without phonons nothing is absorbed between the two.", "The transition across r²SCAN+rVV10's least direct gap, at the zone-boundary point k = (0, 0.5, 0.5), is allowed: its Kane energy 2|p|²/m is 1.79 eV, as a mean over polarisations (0.00 along a, 4.1 along b and 1.3 along c). Several states lie at each end, and the Kane energy is summed over those at one end.", "Some polarisation reaches 1 per μm at 3.34 eV, and at 3.48 eV all of them do, a spread of 0.13 eV. By axis, it is first reached at 3.48 eV along a, 3.34 eV along b and 3.36 eV along c.", "Up to 10 eV, the mean ε₂, smoothed by 0.1 eV, has peaks of 3.7 at 3.6 eV, 6.2 at 5.5 eV and 4.8 at 7.1 eV.", "The remaining notes are on the crystal's structure and ground state.", "Another structure of this formula, one from OQMD in space group P4/mmm, lies 6 meV per atom below the crystal."]}, "run_times": {"this_property": ["HSE06 single point with band energies (8 atoms, 32 k-points, bands at 3 k-points): 12 s on 16 vCPUs (Intel Xeon).", "r²SCAN+rVV10 single point with independent-particle optics (8 atoms, 60 k-points, 30-point k-mesh for the optics, 88 bands, k·p interpolation between the k-points): 44 s on 4 vCPUs (Intel Xeon).", "r²SCAN+rVV10 single point with independent-particle optics (8 atoms, 60 k-points, 1 k-point for the optics, 21 empty bands): 23 s on 4 vCPUs (Intel Xeon).", "Together these used 7.7 vCPU-minutes."]}}